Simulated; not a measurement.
{"step": "acac* + HCOOH* → Hacac* + HCOO*", "abbreviations": {"Hacac": "acetylacetone (enol), C5H8O2", "acac": "acetylacetonate, C5H7O2"}, "face": "Ni(111)", "about": "Part of a network of reactions for the thermal atomic layer deposition of Ni on itself. The slab was cut from the crystal at rev-vdW-DF2's lattice (a = 3.497 Å), and is 6.1 Å thick, with its lowest 50% of atoms held. It's a magnet in rev-vdW-DF2, with up to 0.7 μB on an atom, and the learned potentials that proposed its structures take no spin. In rev-vdW-DF2's tests of this slab with Cl, CO and an adatom, a finer k-mesh than the energies' moved an energy of adsorption by up to 0.01 eV (0.8%), a wider cell (where the site was the same) by 0.007 eV (0.4%), and more held layers by 0.01 eV (0.6%), where the percentages are of those energies' mean size. r²SCAN+rVV10 makes the clean slab a stronger magnet than rev-vdW-DF2 does (0.81 μB an atom against 0.65), and can stand apart on it: counted from CH₄ and H₂, it puts a C atom 0.48 eV higher, against at most 0.13 on the pure metals without spin.", "method": "Plane-wave PAW DFT in our DFT code. rev-vdW-DF2 made the structures and vibrations, from starts that learned potentials proposed, and r²SCAN+rVV10, optB88-vdW and RPBE are single points on those structures. optB88-vdW is close kin to rev-vdW-DF2, so their agreement shows little, and RPBE has no dispersion, so it binds large fragments too weakly. A star marks what is adsorbed. Each fragment is alone in its cell on a clean face, where a film that grows is crowded and rough. Energies are electronic, with no zero-point energy unless they say so. The slab is Ni100, with its lowest 50 atoms held, in a cell of 1.32 nm² by 22.5 Å, with a dipole correction. Its k-mesh is 2×2 shifted for structures and 2×2 shifted for energies, which are extrapolated from a Gaussian smearing of 0.2 eV. Each energy had a search for lower electronic states. rev-vdW-DF2's also tested for a magnet, and the other methods have spin only where it found one. Wavenumbers are with the slab held still, so by the reduced mass the stretch of a bond to one of its atoms is too low, by up to about half where that atom is much the lighter. Reactants and products are each at their lowest found, and apart, from runs that aren't among those timed here. Atoms count as bonded within 1.22 times the sum of their covalent radii plus 0.1 Å, and hollows of different stacking aren't told apart.", "search": "The learned potential PET-MAD began 18 scans and 40 guesses with the bonds half made, and refined the lowest, which it also tried at 24 other places. Another learned potential climbed from 32 copies of the lowest tops. DFT tried 2 of the lowest paths, and a lower one may exist. Moves between sites and conformers are taken to be faster than the step. One calculator jumped between all these structures, which is the likely cause of any warning on its trajectory's energy.", "known_errors": ["Against 15 barriers of small molecules on Ru, Rh, Ir and NiAl, derived from measurements (three are those of functionals that match molecular beams, one of them RPBE), the mean absolute error was 0.41 eV (46% of the mean size) in rev-vdW-DF2, 0.50 (55%) in r²SCAN+rVV10, 0.35 (39%) in optB88-vdW and 0.16 (18%) in RPBE. On average rev-vdW-DF2 put the 7 from the gas 0.56 eV (77%) too low, the 5 splittings on the surface 0.29 eV (31%) too low and the 3 recombinations 0.28 eV (22%) too high. In rev-vdW-DF2, 29 differences between them of over 0.2 eV (0.87 on average) were 58% off, and 86% had the right sign. So rev-vdW-DF2 missed our pass mark (0.2 eV and 25%, with differences under 50% off and 85% right in sign). RPBE met it. Trends between faces are barely tested. No measured case had a halogen, a precursor or a large ligand, or was on Mo or a silicide.", "A random 162 steps were searched again on PET-MAD alone, about three times as hard and from another seed. In rev-vdW-DF2 its top was over 0.1 eV lower (about 14% of a typical barrier) in 24, and that much higher in 11. Only 10 of the lower ones were converged saddles that lead to the products, and those were at most 0.5 eV lower.", "As a test of the program alone, VASP made r²SCAN+rVV10 single points on the same structures for 1099 steps of smaller fragments without spin. Its barriers differed from our DFT code's by a mean 0.004 eV (0.6% of their mean size), and by at most 0.03."], "outcome": "The top is a saddle that was converged on DFT's forces, with a negative curvature along its mode. DFT relaxations from its two sides gave the structures before and after it. Those could stop at 0.05 eV/Å, so either may be a shelf and no true minimum.", "top_above_the_reactants_eV": {"rev-vdW-DF2": 0.03, "r²SCAN+rVV10": -0.14, "optB88-vdW": 0.01, "RPBE": 0.3, "range": "0.44 eV, 367% of their mean size (0.17 eV without RPBE)"}, "reaction_energy_eV": {"rev-vdW-DF2": -0.25, "r²SCAN+rVV10": -0.29, "optB88-vdW": -0.29, "RPBE": -0.23, "range": "0.06 eV, 23% of their mean size (0.04 eV without RPBE)", "signs": "agree"}, "rates": {"about": "By transition-state theory, at kT/h over the highest in free energy of the top and the two sides, with no tunnelling, diffusion or count of equivalent paths. Where two fragments meet, a constant is per site, and is to be multiplied by both coverages. The adsorbate's atoms vibrate harmonically on a rigid slab, with imaginary modes and those under 50 cm⁻¹ raised to that, which understates the entropy of what is loosely bound.", "°C": [200, 300, 400], "forward": {"rev-vdW-DF2_zero_point_change_to_the_top_eV": -0.09, "rev-vdW-DF2_prefactor_over_the_top_at_300_°C_per_s": "1.1e+12", "log10_rate_constant_per_s": {"rev-vdW-DF2": [12.7, 12.6, 12.5], "r²SCAN+rVV10": [13.0, 13.1, 13.1], "optB88-vdW": [12.9, 12.8, 12.7], "RPBE": [9.8, 10.2, 10.5], "range": [3.2, 2.9, 2.6], "range_without_RPBE": [0.3, 0.5, 0.6]}}, "backward": {"rev-vdW-DF2_zero_point_change_to_the_top_eV": -0.11, "rev-vdW-DF2_prefactor_over_the_top_at_300_°C_per_s": "2.1e+12", "log10_rate_constant_per_s": {"rev-vdW-DF2": [10.6, 10.9, 11.2], "r²SCAN+rVV10": [10.5, 11.0, 11.5], "optB88-vdW": [10.4, 10.8, 11.0], "RPBE": [7.9, 8.7, 9.2], "range": [2.7, 2.3, 2.3], "range_without_RPBE": [0.2, 0.2, 0.5]}}}, "in_rev-vdW-DF2": {"apart": {"acac*": "C to 1 Ni (×2); O to 2 Ni (×2); C to 2 Ni", "HCOOH*": "O to 1 Ni", "Hacac*": "C to 1 Ni (×2); O to 2 Ni; C to 2 Ni", "HCOO*": "O to 1 Ni (×2)"}, "along_the_path": {"before": {"eV_against_the_top_on_the_structures_mesh": -0.11, "parting_O18–H19_Å": 1.05, "forming_O6–H19_Å": 1.45, "bonded": "C to 1 Ni (×2); O to 1 Ni (×2); C to 2 Ni; O to 2 Ni"}, "top": {"eV_against_the_top_on_the_structures_mesh": 0.0, "parting_O18–H19_Å": 1.24, "forming_O6–H19_Å": 1.19, "bonded": "C to 1 Ni (×3); O to 1 Ni; O to 2 Ni (×2)"}, "after": {"eV_against_the_top_on_the_structures_mesh": -0.01, "parting_O18–H19_Å": 1.41, "forming_O6–H19_Å": 1.07, "bonded": "C to 1 Ni (×3); O to 1 Ni; O to 2 Ni (×2)"}}, "at_the_top": {"bonds_to_the_slab_Å": {"C5–Ni(s)": [2.01], "O6–Ni(s)": [1.99], "C7–Ni(s)": [2.13], "C9–Ni(s)": [2.01], "O14–Ni(s)": [2.0, 2.03], "O15–Ni(s)": [2.04, 2.14]}, "own_bonds_Å": {"C1–C5": 1.51, "C5–O6": 1.38, "C5–C7": 1.45, "C7–C9": 1.46, "C9–C10": 1.51, "C9–O14": 1.36, "O15–C16": 1.27, "C16–O18": 1.26, "O6–H19": 1.19, "O18–H19": 1.24}, "bader_charge_e": -1.1, "bader_charges_e": {"C1": 0.03, "C5": 0.47, "O6": -1.11, "C7": -0.12, "C9": 0.51, "C10": 0.03, "O14": -1.04, "O15": -1.18, "C16": 1.59, "O18": -1.14}, "work_function_eV": {"clean": 5.34, "with_it": 4.51}, "d_band_centre_of_the_bonded_atoms_when_clean_eV": -1.46, "moment_of_the_cell_μB": {"clean": 64.57, "with_it": 63.56}, "largest_move_of_a_slab_atom_Å": 0.14, "wavenumbers_cm-1": "393i 75 82 96 116 135 172 176 181 215 217 220 242 258 269 277 306 365 381 436 491 554 575 643 721 792 838 884 946 976 983 995 997 1098 1167 1202 1230 1259 1307 1342 1344 1348 1385 1399 1409 1418 1419 1443 1632 2897 2908 2950 2958 2979 3010 3024 3031", "structure_Å": "C1 0.00 0.00 2.82; H2 -0.16 -1.08 2.74; H3 1.02 0.24 2.47; H4 -0.06 0.30 3.88; C5 -1.03 0.79 2.04; O6 -0.72 2.13 1.98; C7 -2.38 0.27 2.00; H8 -2.46 -0.74 2.42; C9 -3.68 0.94 1.96; C10 -4.74 0.48 2.93; H11 -5.73 0.84 2.61; H12 -4.52 0.91 3.92; H13 -4.77 -0.61 3.01; O14 -3.75 2.24 1.59; O15 -2.56 4.84 1.69; C16 -2.68 4.45 2.90; H17 -3.49 4.90 3.49; O18 -1.94 3.59 3.47; H19 -1.31 2.88 2.68; Ni(s) -1.36 0.27 0.13; Ni(s) -0.14 2.47 0.11; Ni(s) -3.85 0.25 0.08; Ni(s) -5.09 2.49 0.09; Ni(s) -2.64 2.51 -0.06; Ni(s) -3.88 4.71 0.01; Ni(s) -1.36 4.66 0.06"}}, "notes": ["Whatever has over nine atoms other than H is in a wider cell than the rest. Each energy is taken against its own cell's clean slab.", "In r²SCAN+rVV10 the top lies below the reactants or the products, so the barrier is only the rise to the higher of those."], "run_times": ["a search for a fragment's poses with the learned potential PET-MAD (114 atoms): 889 s on 16 vCPUs (AMD EPYC).", "a search for a step's saddles with the learned potential PET-MAD (119 atoms): 2,537 s on 16 vCPUs (Intel Xeon).", "rev-vdW-DF2 search for a saddle and its ends in our DFT code, with the learned potential PET-MAD choosing the steps, 2 runs (119 atoms): 3,194 to 3,309 s each on 16 vCPUs (AMD EPYC, Intel Xeon).", "rev-vdW-DF2 relaxation of a slab in our DFT code (100 atoms): 535 s on 16 vCPUs (Intel Xeon).", "rev-vdW-DF2 single point on a slab in our DFT code, with a search for lower electronic states, 3 runs (100 to 119 atoms): 277 to 364 s each on 16 vCPUs (AMD EPYC, Intel Xeon).", "r²SCAN+rVV10 single point on a slab in our DFT code, with a search for lower electronic states, 2 runs (100 to 119 atoms): 543 to 569 s each on 16 vCPUs (AMD EPYC).", "optB88-vdW single point on a slab in our DFT code, with a search for lower electronic states, 2 runs (100 to 119 atoms): 272 to 336 s each on 16 vCPUs (AMD EPYC).", "RPBE single point on a slab in our DFT code, with a search for lower electronic states, 2 runs (100 to 119 atoms): 229 to 780 s each on 16 vCPUs (AMD EPYC, Intel Xeon).", "searches for saddles and their ends with a learned potential, and not DFT (119 atoms): 28 s on one shared H100.", "rev-vdW-DF2 force constants of an adsorbate by finite differences in our DFT code, 4 runs (119 atoms): 1,383 to 4,012 s each on 16 vCPUs (AMD EPYC, Intel Xeon)."]}